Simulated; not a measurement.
{"formula": "AgZnAl2", "space_group": "R3m", "property": "electric field gradients and quadrupole couplings", "method": {"name": "r²SCAN", "program": "dft", "known_error": "In our tests on 74 crystals, 83 quadrupole couplings of various elements lay typically 10% from the measured ones, and within 25% four times in five, though small ones can be far off."}, "notes": ["The gradients are for atoms at rest. Vzz is the tensor's principal value of largest size. A coupling is the size of eQVzz/h, for the isotope's tabulated quadrupole moment Q (Stone, IAEA, INDC(NDS)-0833, 2021). A site's number counts its element's sites in the structure's order."], "caution": "Some of these results are doubtful; see the notes after them.", "values": {"sites": {"Ag": {"Vzz_1e21_V_per_m2": 1.1, "asymmetry": 0.0}, "Zn": {"Vzz_1e21_V_per_m2": -3.03, "asymmetry": 0.0, "isotope": "67Zn", "quadrupole_coupling_size_MHz": 8.95, "highest_NQR_line_MHz": 2.68}, "Al1": {"Vzz_1e21_V_per_m2": -0.77, "asymmetry": 0.0, "Vzz_axis": "along c", "isotope": "27Al", "quadrupole_coupling_size_MHz": 2.72, "highest_NQR_line_MHz": 0.817}, "Al2": {"Vzz_1e21_V_per_m2": -0.81, "asymmetry": 0.0, "Vzz_axis": "along c", "isotope": "27Al", "quadrupole_coupling_size_MHz": 2.87, "highest_NQR_line_MHz": 0.861}}}, "structure": {"cell": {"a": 2.892, "c": 26.246}, "sites": [["Ag", "3a", 0, 0, 0], ["Zn", "3a", 0, 0, 0.2497], ["Al", "3a", 0, 0, 0.5021], ["Al", "3a", 0, 0, 0.7506]], "relaxed_in": "r²SCAN", "starting_structure": "a calculated one from the Alexandria database"}, "ground_state": {"method": "r²SCAN", "program": "dft", "energy_above_hull_meV_per_atom": 16, "magnetic_order": "none"}, "notes_on_the_results": {"notes": ["By Löwdin's projections, Al1's p orbital along the axis of Vzz holds 0.93 electrons, and the two across it 0.73 each on average; Al2's p orbital along the axis of Vzz holds 0.86 electrons, and the two across it 0.72 each on average. These counts move charge from anions to cations, so they compare only between sites with like neighbours, and to about 0.03 electron. In our tests such counts followed large changes of a gradient, but not always those of about 10%.", "At Ag and Zn, a coarser mesh of k-points may change the gradient by up to a quarter, or by 0.04 × 10²¹ V/m² where it is small."]}, "run_times": {"this_property": ["r²SCAN single point with electric field gradients (4 atoms, 16,000 k-points): 20 s on 16 vCPUs (AMD EPYC).", "r²SCAN single point with electric field gradients (4 atoms, 6,272 k-points): 29 s on 4 vCPUs (AMD EPYC).", "r²SCAN single point (4 atoms, 3,456 k-points): 25 s on 4 vCPUs (AMD EPYC).", "Together these used 8.9 vCPU-minutes."]}}